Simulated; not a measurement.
{"formula": "Sc2PdPtSb2", "space_group": "Pm", "property": "Mössbauer parameters", "of": {"nucleus": "121Sb"}, "method": {"name": "r²SCAN", "program": "dft", "known_error": "In our tests its isomer shifts missed 16 measured ones by 0.5 mm/s on average, and its quadrupole couplings missed 83 measured ones of various elements, three of them Sb's, by 10% in the median."}, "notes": ["The parameters are for atoms at rest. Velocities are for the γ ray of 37.13 keV. The coupling is eQVzz, for the ground level's tabulated quadrupole moment Q of −543 mb (Stone, IAEA, INDC(NDS)-0833, 2021). A site's number counts its element's sites in the structure's order.", "The isomer shift is against InSb, from the density at the nucleus by a straight line that is fitted to the measured shifts of 16 sites. In our tests that line put InSb itself at +0.47 mm/s, and not at zero. How well it ranks similar crystals hasn't been tested.", "Spin–orbit coupling is left out, which can move the gradients at and beside Pt and Sb. In our tests it moved some heavy elements' by next to nothing, and Bi's in Bi₂Se₃ by over half.", "Where the asymmetry is near 1, the signs and Vzz's axis say little.", "The remaining notes are on the crystal's structure and ground state.", "With spin–orbit coupling a gap in r²SCAN is usually too narrow, so it needn't be nearer the real one than the gap without."], "caution": "Some of these results are doubtful; see the notes after them.", "structure": {"cell": {"a": 7.774, "b": 4.488, "c": 14.884, "beta": 100.02}, "sites": [["Sc", "1a", 0, 0, 0], ["Sc", "1a", 0.2497, 0, 0.749], ["Sc", "1a", 0.4991, 0, 0.4991], ["Sc", "1a", 0.7493, 0, 0.2492], ["Sc", "1b", 0.001, 0.5, 0.5], ["Sc", "1b", 0.2508, 0.5, 0.2495], ["Sc", "1b", 0.5007, 0.5, 1], ["Sc", "1b", 0.7507, 0.5, 0.7496], ["Pd", "1a", 0.0627, 0, 0.1878], ["Pd", "1a", 0.5629, 0, 0.6871], ["Pd", "1a", 0.8131, 0, 0.4369], ["Pd", "1b", 0.5629, 0.5, 0.1873], ["Pt", "1a", 0.3118, 0, 0.9362], ["Pt", "1b", 0.0626, 0.5, 0.6877], ["Pt", "1b", 0.3118, 0.5, 0.4368], ["Pt", "1b", 0.8131, 0.5, 0.9364], ["Sb", "1a", 0.1239, 0, 0.3742], ["Sb", "1a", 0.3751, 0, 0.125], ["Sb", "1a", 0.6248, 0, 0.8742], ["Sb", "1a", 0.874, 0, 0.624], ["Sb", "1b", 0.1256, 0.5, 0.8748], ["Sb", "1b", 0.3763, 0.5, 0.6248], ["Sb", "1b", 0.6262, 0.5, 0.3745], ["Sb", "1b", 0.8755, 0.5, 0.1252]], "relaxed_in": "r²SCAN", "starting_structure": "a calculated one from the Open Quantum Materials Database"}, "values": {"sites": {"Sb1": {"isomer_shift_mm_per_s": 2.03, "quadrupole_coupling_mm_per_s": 2.09, "Vzz_1e21_V_per_m2": 4.78, "asymmetry": 1.0}, "Sb2": {"isomer_shift_mm_per_s": 2.03, "quadrupole_coupling_mm_per_s": -1.96, "Vzz_1e21_V_per_m2": 4.47, "asymmetry": 0.05, "Vzz_axis": "towards a neighbouring Pt"}, "Sb3": {"isomer_shift_mm_per_s": 2.01, "quadrupole_coupling_mm_per_s": 2.03, "Vzz_1e21_V_per_m2": -4.64, "asymmetry": 0.02, "Vzz_axis": "towards a neighbouring Pd"}, "Sb4": {"isomer_shift_mm_per_s": 2.02, "quadrupole_coupling_mm_per_s": 2.14, "Vzz_1e21_V_per_m2": -4.88, "asymmetry": 0.9, "Vzz_axis": "at 34° to its shortest bond (to Pd)"}, "Sb5": {"isomer_shift_mm_per_s": 2.02, "quadrupole_coupling_mm_per_s": -0.11, "Vzz_1e21_V_per_m2": 0.26, "asymmetry": 0.44, "Vzz_axis": "at 19° to its shortest bond (to Pt)"}, "Sb6": {"isomer_shift_mm_per_s": 2.02, "quadrupole_coupling_mm_per_s": 2.16, "Vzz_1e21_V_per_m2": -4.93, "asymmetry": 0.95, "Vzz_axis": "along b"}, "Sb7": {"isomer_shift_mm_per_s": 2.04, "quadrupole_coupling_mm_per_s": -2.07, "Vzz_1e21_V_per_m2": 4.72, "asymmetry": 0.12, "Vzz_axis": "towards a neighbouring Pt"}, "Sb8": {"isomer_shift_mm_per_s": 2.03, "quadrupole_coupling_mm_per_s": -2.01, "Vzz_1e21_V_per_m2": 4.58, "asymmetry": 0.05, "Vzz_axis": "towards a neighbouring Pt"}}, "mean_isomer_shift_mm_per_s": 2.03}, "ground_state": {"method": "r²SCAN", "program": "dft", "energy_above_hull_meV_per_atom": 2, "magnetic_order": "none"}, "notes_on_the_results": {"notes": ["At Sb1 the asymmetry is so near 1 that the quadrupole coupling and Vzz have no sign.", "By Löwdin's projections, Sb1's valence shell holds 1.58 s and 3.86 p electrons, of which the p orbital along the axis of Vzz holds 1.31 electrons, and the two across it 1.27 each on average; Sb4's valence shell holds 1.59 s and 3.88 p electrons, of which the p orbital along the axis of Vzz holds 1.32 electrons, and the two across it 1.28 each on average; Sb6's valence shell holds 1.59 s and 3.88 p electrons, of which the p orbital along the axis of Vzz holds 1.32 electrons, and the two across it 1.28 each on average. These counts move charge from anions to cations, so they compare only between sites with like neighbours, and to about 0.03 electron. In our tests an imbalance of under 0.2 electron followed the gradient poorly. In a few test crystals an s electron was worth about −19 mm/s of shift, and a p electron +1.", "The remaining notes are on the crystal's structure and ground state.", "The ground state's band edges weren't searched for again with spin–orbit coupling, so its gap with that may be too wide.", "Without spin–orbit coupling, a narrow gap in r²SCAN of a compound of Sb, Te, Hg or Tl can be too wide as well as too narrow."]}, "run_times": {"this_property": ["r²SCAN single point with electric field gradients (24 atoms, 84 k-points): 36 s on 16 vCPUs (AMD EPYC).", "r²SCAN single point (24 atoms, 84 k-points): 51 s on 16 vCPUs (AMD EPYC).", "Together these used 23 vCPU-minutes."]}}